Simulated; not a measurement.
{"formula": "CsTl2BrF2", "space_group": "P2_1/m", "property": "orbital make-up of the electronic states", "method": {"name": "r²SCAN+rVV10, with Löwdin's projections of the states", "program": "our DFT code", "known_error": "In our tests on 61 crystals, our DFT code and VASP agreed within 0.05 eV on a centre and 1 point on a share nine times in ten, but another choice of orbitals often changes a share by 10 to 60% of itself, and typically moves a centre by 0.1 eV, or by 0.3 for an early metal's d and 0.7 for a metal's p."}, "notes": ["Our DFT code projects the states on free atoms' orbitals, made orthogonal by Löwdin's method, and our own script averages over energy, so counts and shares are approximate.", "A shell's centre is the mean energy of the middle 80% of its filled states, over all its element's atoms, and its marks are the means around their 10% and 90% points. Its count includes its share of the bonds, so a formally empty shell has one too.", "What a shell has below the lowest energy that is counted, as in the 2s bands of N, O and F, is left out, so its count can be short.", "Energies are from the valence-band top, and states are counted down to −12 eV, or −17 for Cs 5p and Tl 6s. A shell may have gaps between its marks, so its centre is a mean and needn't be a level. Weight in a distant band can pull a mark far out, and the centre too.", "The shares of the highest filled and the lowest empty state are means over any states that are degenerate with them. Those within 0.3 eV can differ, since a flatter band nearby can outweigh that state.", "The rest of the states lies in shells that aren't named, such as most elements' outer s, or in no orbital, as between the atoms. Most metals' empty p shells aren't projected on, so their neighbours' counts and shares take in part of that weight.", "The empty d shell of Cs isn't projected on, so the other atoms' shares take in part of that weight.", "These states are calculated without spin–orbit coupling, which would split Br 4p, Cs 5p and Tl 6p.", "The remaining notes are on the crystal's structure and ground state.", "Without spin–orbit coupling, the gap in r²SCAN+rVV10 of a halide of Tl or Pb is typically about 10% too narrow.", "With spin–orbit coupling a gap in r²SCAN+rVV10 is usually too narrow, so it needn't be nearer the real one than the gap without."], "structure": {"cell": {"a": 7.344, "b": 6.288, "c": 7.794, "beta": 105.05}, "sites": [["Cs", "2e", 0.1882, 0.25, 0.4553], ["Tl", "2e", 0.088, 0.25, 0.9578], ["Tl", "2e", 0.5994, 0.25, 0.1448], ["Br", "2e", 0.6657, 0.25, 0.7492], ["F", "4f", 0.1451, 0.5085, 0.7517]], "relaxed_in": "r²SCAN+rVV10", "starting_structure": "a calculated one from the Alexandria database"}, "values": {"filled_shells": {"Cs 5p": {"electrons_per_atom": 5.9, "centre_eV": -6.45, "lower_mark_eV": -6.6, "upper_mark_eV": -5.5}, "Tl 6s": {"electrons_per_atom": 1.7, "centre_eV": -2.98, "lower_mark_eV": -5.0, "upper_mark_eV": -0.3}, "Tl 6p": {"electrons_per_atom": 0.7, "centre_eV": -2.41, "lower_mark_eV": -5.3, "upper_mark_eV": -0.6}, "Br 4p": {"electrons_per_atom": 5.5, "centre_eV": -1.05, "lower_mark_eV": -2.2, "upper_mark_eV": -0.3}, "F 2p": {"electrons_per_atom": 5.7, "centre_eV": -2.66, "lower_mark_eV": -4.7, "upper_mark_eV": -1.6}}, "shares_within_0.3_eV_of_the_valence_band_top_percent": {"Br 4p": 43, "Tl 6s": 35, "F 2p": 15, "Tl 6p": 5, "the rest": 2}, "shares_within_0.3_eV_of_the_conduction_band_bottom_percent": {"Tl 6p": 74, "F 2p": 5, "Br 4p": 5, "Tl 6s": 1, "the rest": 15}, "shares_of_the_highest_filled_state_percent": {"Tl 6s": 47, "Br 4p": 30, "F 2p": 17, "Tl 6p": 5, "the rest": 1}, "shares_of_the_lowest_empty_state_percent": {"Tl 6p": 72, "F 2p": 5, "Br 4p": 4, "Tl 6s": 2, "the rest": 18}}, "ground_state": {"method": "r²SCAN+rVV10", "program": "our DFT code", "energy_above_hull_meV_per_atom": 35, "magnetic_order": "none"}, "notes_on_the_results": {"notes": ["The highest energy at which Cs 5p holds most of the states is −6.27 eV, and the next band begins 1.05 eV above that."]}, "run_times": {"this_property": ["Our DFT code, r²SCAN+rVV10 single point with density of states (12 atoms, 4×4×4 k-mesh, 576-point k-mesh for the density of states): 20 s on 16 vCPUs (AMD EPYC)."]}}